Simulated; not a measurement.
{"formula": "Ag2TeS3", "space_group": "Cc", "property": "surface energy and band edges", "of": {"face": "(1 1 -1)", "terminations": ["0.5 Ag (out of AgS), with S at 0.81 Å beneath it as cut", "Ag0.5S (out of AgS), with Ag at 0.32 Å beneath it as cut"]}, "method": {"name": "r²SCAN on a slab", "program": "dft"}, "notes": ["The cut shares one plane's atoms unevenly between the two sides, and a face that ends in a whole plane can have very different values.", "The cut breaks 9.6 Ag–S (2.54 to 2.80 Å) bonds per nm², for the two new faces together.", "The slab's two sides differ, so its energy and stress are their means, and any pair of numbers is in the order of the terminations.", "The slab is bare and stoichiometric. A learned potential (PET-OMat) chose its cut.", "The values leave out spin–orbit coupling.", "The remaining notes are on the crystal's structure and ground state.", "r²SCAN puts Cu's and Ag's filled d levels too high, so such a compound's gap is typically 0.6 to 1.1 eV too narrow, and can close."], "caution": "Some of these results are doubtful; see the notes after them.", "structure": {"cell": {"a": 6.832, "b": 11.562, "c": 7.987, "beta": 115.79}, "sites": [["Ag", "4a", 0, 0.0499, 0], ["Ag", "4a", 0.004, 0.2808, 0.455], ["Te", "4a", 0.0149, 0.3954, 0.9857], ["S", "4a", 0.2308, 0.2287, 0.1007], ["S", "4a", 0.2598, 0.4601, 0.6801], ["S", "4a", 0.281, 0.128, 0.6375]], "relaxed_in": "r²SCAN", "starting_structure": "a measured one from the Crystallography Open Database", "slab": {"atoms": 72, "thickness_A": 16.4, "surface_cell": {"a": 7.94, "b": 13.43, "gamma": 102.4}}}, "values": {"mean_surface_energy_J_per_m2": null, "ionisation_energy_eV": null, "electron_affinity_eV": null}, "ground_state": {"method": "r²SCAN", "program": "dft", "energy_above_hull_meV_per_atom": 0, "magnetic_order": "none"}, "notes_on_the_results": {"notes": ["As cut, the slab has an electric field inside, from a polar cut or from charge that passes between its sides, and it wasn't relaxed. Another termination of this face needn't have one. Such a field tilts a slab's levels, and makes its energy depend on its thickness. So its figures are unreliable, and none is given as a value."], "on_the_method": {"known_error": "None applies, since it gives no value."}}, "run_times": {"this_property": ["The learned potential PET-OMat, first guess at the structure, which DFT may not use (12 atoms): 14 s on 4 vCPUs (AMD EPYC).", "The learned potential PET-OMat, screening and relaxations of candidate slabs, 5 runs (at most 128 atoms): from 69 s (1 face) to 4.9 min (14 faces) on 16 vCPUs (AMD EPYC), summing to 13 min.", "r²SCAN relaxation in a fixed cell, 4 runs (9 k-points, cell with vacuum): from 24 s (24 atoms, 7 steps) to 33 s (36 atoms, 7 steps) on 16 vCPUs (AMD EPYC), summing to 2.0 min.", "r²SCAN single point, 9 runs: from 16 s (12 atoms, 54 k-points) to 36 s (24 atoms, 9 k-points, cell with vacuum) on 4 vCPUs (AMD EPYC), summing to 3.6 min.", "r²SCAN single point, 19 runs: from 12 s (24 atoms, 24 k-points) to 8.3 min (120 atoms, 24 k-points, cell with vacuum) on 16 vCPUs (AMD EPYC), summing to 35 min.", "r²SCAN single point with band energies, 2 runs (36 atoms, 9 k-points, bands at 20 k-points, cell with vacuum): 40 to 42 s each on 16 vCPUs (AMD EPYC).", "r²SCAN single point with band energies, 2 runs (12 atoms, bands at 1 k-point): 11 s (3×3×3 k-mesh) and 14 s (36 k-points) on 4 vCPUs (AMD EPYC).", "HSE06 single point with band energies (12 atoms, 36 k-points, bands at 3 k-points): 38 s on 16 vCPUs (AMD EPYC).", "HSE06 single point, 2 runs (24 atoms, 4 k-points, cell with vacuum): 29 to 32 s each on 16 vCPUs (AMD EPYC).", "Together these used 14 vCPU-hours.", "These runs were for 10 cuts of its faces together."]}}